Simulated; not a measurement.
{"formula": "Ni6GaSn", "space_group": "P-6m2", "property": "Bader charges", "method": {"name": "r²SCAN, with Bader's analysis of the density", "program": "our DFT code", "known_error": "In our tests on over 100 crystals, our DFT code's and VASP's mean charges of an element differed by 0.01 e in the median, and by about 0.3 e at most, in perchlorates, where our DFT code's match a calculation with all the electrons."}, "notes": ["A Bader charge is not an oxidation state: in a salt it's usually smaller, and in an alloy it also counts how the atoms share the space.", "Our own script averages the atoms' charges, and gives any maximum of the density on a bond between two like atoms of a non-metal or metalloid to those atoms.", "Electrons between the atoms, as in an electride, count as an atom's unless the density has a maximum there.", "The values leave out spin–orbit coupling."], "caution": "The crystal's structure or ground state is in some doubt; see the notes after the results.", "structure": {"cell": {"a": 5.156, "c": 4.118}, "sites": [["Ni", "3j", 0.5081, 0.4919, 0], ["Ni", "3k", 0.8314, 0.1686, 0.5], ["Ga", "1a", 0, 0, 0], ["Sn", "1d", "1/3", "2/3", 0.5]], "relaxed_in": "r²SCAN", "starting_structure": "a calculated one from the Open Quantum Materials Database"}, "values": {"mean_charges_e": {"Ni": -0.16, "Ga": 0.42, "Sn": 0.56}, "mean_basin_volumes_Å3": {"Ni": 11.4, "Ga": 11.8, "Sn": 14.5}}, "ground_state": {"method": "r²SCAN", "program": "our DFT code", "energy_above_hull_meV_per_atom": 30, "magnetic_order": "antiferromagnetic"}, "notes_on_the_results": {"notes": ["The remaining notes are on the crystal's structure and ground state.", "Another structure of this formula, one built by analogy with a form of Ni₆GaSi, in space group P4/mmm, lies 21 meV per atom below the crystal.", "Only some starts reach its moments, and DFT often gives such a metal moments that the real one lacks, so this one's may not be real."]}, "run_times": {"this_property": ["Our DFT code, r²SCAN single point with Bader charges (16 atoms, 600 k-points, spin-polarised): 1.9 min on 16 vCPUs (AMD EPYC)."]}}